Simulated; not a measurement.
{"material": "amorphous Dy₀.₈Be₀.₂O₁.₄ on 4H-SiC", "family": "amorphous insulators on GaN and silicon carbide", "design": {"channel": "4H-SiC", "host": "Dy", "guest": "Be", "share": 0.2, "nitrogen": 0}, "what": "one cell of amorphous Dy₀.₈Be₀.₂O₁.₄", "formula": "Be9Dy36O63", "method": "Quenched from the melt with the learned potential PET-MAD, which also gave the vibrations, and relaxed with its cell in r²SCAN (our DFT code). The gap with vibrations is from one snapshot, so its difference from the gap at rest is noisy. A gap is at Γ. It passes over one filled level for every 20 anions, and up to as many empty ones that are spread over fewer than ten atoms. The optical permittivity is from r²SCAN in VASP.", "check_against_measurements": {"summary": "Barriers for holes were compared with 18 photoemission values from three groups, mostly of simple oxides on GaN. A change of insulator within one group's values was 0.63 eV off, against 1.03 eV for predicting no change, but among the metal oxides alone it was hardly better than predicting no change. Barriers for electrons failed the same check (1.6 eV off, no better than no change), and oxynitrides, the interface's own dipole and the other properties are unchecked.", "properties": {"barrier for holes": {"bar": "missed, with an error in a change of 0.63 eV, where 0.5 was allowed and predicting no change gives 1.03", "least_change_taken_as_resolved": "0.65 eV"}}, "failed": {"barrier for electrons": "an error in a change of 1.63 eV, against a bar of 0.50 and 1.60 for predicting no change"}}, "known_limit": "Against 12 measured cases on GaN and SiC, ten of this method's conduction edges were within about 0.8 eV, as often high as low. MgO's was about 3 eV too low, and that of an oxide of Al and Ti 1.5 eV too high. So a change in the barrier for electrons between insulators was no better than predicting none. Where our DFT code holds a lanthanide's 4f shell in the core, it uses pslibrary's PAW files with an added f projector. That projector was set by agreement with VASP, so a repeat in VASP isn't wholly independent.", "caveats": ["The learned potential treated Dy as Y. DFT has Dy with its 4f shell in the core, so the edges leave out any 4f levels.", "By our own rule, a cell is partly crystallised if its cations' strongest Bragg peak is over half a perfect crystal's. Glassy ones have 0.15 to 0.4 of it, and some lie between.", "The hybrid's gaps of these glasses can miss those of real films by about 2 eV either way. Silica's is 9.9 eV against a measured 8.9 (Afanas'ev and Stesmans, 2000), and MgO's barriers on GaN are 2.3 eV for holes and 0.1 for electrons, against a measured 1.2 and 2.8 (Supardan and colleagues, 2019)."], "quench_ps": 14.1, "partly_crystallised": false, "density_g_cm3": 7.748, "optical_permittivity_zz": 3.719, "gap_ev": {"r2scan": 4.03, "hse06": 5.042, "dielectric_dependent_pbe0": 5.947, "dielectric_dependent_pbe0_with_vibrations": 5.606}, "cations": {"Be": {"anions_around": 3.333, "median_bond_angstrom": 1.584}, "Dy": {"anions_around": 6.417, "median_bond_angstrom": 2.278}}, "largest_force_left_ev_angstrom": 0.036, "structure_from_learned_potential": {"lattice_angstrom": [[11.479, 0.0, 0.0], [0.0, 11.479, 0.0], [0.0, 0.0, 11.479]], "sites_fractional": [["Dy", 0.7273, 0.1364, 0.2459], ["Be", 0.406, 0.1156, 0.4346], ["Dy", 0.9884, 0.2455, 0.1533], ["O", 0.5046, 0.8128, 0.0564], ["Dy", 0.1674, 0.9595, 0.8937], ["O", 0.1399, 0.235, 0.6329], ["Be", 0.3714, 0.4946, 0.8796], ["Dy", 0.4656, 0.9758, 0.9716], ["O", 0.7473, 0.5065, 0.0383], ["O", 0.9269, 0.3752, 0.7246], ["O", 0.3807, 0.3702, 0.1221], ["Dy", 0.4936, 0.0453, 0.6937], ["O", 0.6476, 0.9974, 0.5827], ["O", 0.6981, 0.4219, 0.5226], ["O", 0.1557, 0.8086, 0.7727], ["O", 0.4137, 0.4247, 0.3811], ["Dy", 0.0569, 0.4175, 0.594], ["O", 0.4993, 0.0338, 0.3863], ["Be", 0.3567, 0.5003, 0.1281], ["Dy", 0.8358, 0.8207, 0.3464], ["Be", 0.0398, 0.3829, 0.3567], ["Dy", 0.0989, 0.498, 0.0417], ["O", 0.8718, 0.0903, 0.1132], ["O", 0.3522, 0.8751, 0.2416], ["Dy", 0.0075, 0.2228, 0.7997], ["O", 0.5625, 0.7549, 0.7295], ["O", 0.4037, 0.1221, 0.0876], ["Dy", 0.823, 0.2882, 0.4628], ["Dy", 0.2614, 0.0397, 0.2088], ["O", 0.0562, 0.2461, 0.3526], ["O", 0.2526, 0.4367, 0.916], ["O", 0.2455, 0.7083, 0.5902], ["O", 0.4992, 0.6188, 0.5382], ["O", 0.6121, 0.0078, 0.8456], ["O", 0.9081, 0.8584, 0.7207], ["Dy", 0.8409, 0.0095, 0.6273], ["O", 0.7405, 0.5747, 0.7404], ["Dy", 0.8456, 0.4679, 0.8717], ["O", 0.9747, 0.9253, 0.2541], ["Dy", 0.5835, 0.4044, 0.0926], ["Dy", 0.7392, 0.104, 0.9428], ["O", 0.4203, 0.1744, 0.5621], ["O", 0.3621, 0.9602, 0.8111], ["O", 0.0349, 0.4257, 0.2217], ["O", 0.7099, 0.7787, 0.2092], ["Dy", 0.3052, 0.8253, 0.4224], ["Dy", 0.3134, 0.288, 0.6939], ["O", 0.177, 0.9814, 0.376], ["O", 0.9812, 0.9455, 0.4947], ["O", 0.4341, 0.2162, 0.8304], ["O", 0.6489, 0.5132, 0.246], ["Dy", 0.3228, 0.7434, 0.1001], ["Dy", 0.5821, 0.8079, 0.539], ["O", 0.3703, 0.6098, 0.8082], ["O", 0.176, 0.6846, 0.9838], ["O", 0.5148, 0.7745, 0.3708], ["O", 0.6133, 0.0478, 0.1056], ["O", 0.922, 0.168, 0.5656], ["O", 0.7682, 0.7601, 0.5407], ["O", 0.3037, 0.649, 0.3559], ["Dy", 0.3581, 0.7898, 0.7247], ["Dy", 0.0504, 0.7869, 0.6025], ["O", 0.0191, 0.9313, 0.0208], ["O", 0.9956, 0.578, 0.8907], ["Dy", 0.1072, 0.6114, 0.3089], ["Dy", 0.6514, 0.6837, 0.0671], ["Dy", 0.3175, 0.5393, 0.5235], ["O", 0.4596, 0.5869, 0.1197], ["O", 0.9396, 0.434, 0.4411], ["O", 0.8669, 0.1014, 0.8046], ["O", 0.5822, 0.2488, 0.1968], ["O", 0.8293, 0.2983, 0.2609], ["O", 0.4119, 0.8982, 0.5798], ["Be", 0.06, 0.9062, 0.3694], ["Dy", 0.5463, 0.5525, 0.7135], ["Dy", 0.5551, 0.9013, 0.2436], ["Dy", 0.0914, 0.121, 0.4836], ["O", 0.4947, 0.4344, 0.8885], ["O", 0.1786, 0.2111, 0.1377], ["O", 0.9765, 0.3351, 0.9768], ["Dy", 0.1648, 0.6093, 0.7948], ["O", 0.6683, 0.1831, 0.4346], ["O", 0.1741, 0.1529, 0.8705], ["O", 0.646, 0.2719, 0.9375], ["O", 0.8785, 0.635, 0.3608], ["O", 0.1611, 0.4488, 0.4163], ["Dy", 0.5375, 0.3252, 0.4826], ["Be", 0.5312, 0.3018, 0.8734], ["Be", 0.5243, 0.1509, 0.1326], ["Dy", 0.8248, 0.5746, 0.5394], ["O", 0.0958, 0.7753, 0.4018], ["O", 0.2185, 0.4622, 0.6737], ["O", 0.7105, 0.9723, 0.3561], ["O", 0.3146, 0.1705, 0.354], ["O", 0.2783, 0.9261, 0.0352], ["O", 0.7875, 0.7485, 0.9507], ["Dy", 0.501, 0.593, 0.3299], ["Be", 0.628, 0.0478, 0.4472], ["O", 0.0023, 0.6054, 0.626], ["O", 0.2373, 0.5423, 0.1677], ["Be", 0.9548, 0.978, 0.1303], ["Dy", 0.9769, 0.746, 0.9966], ["Dy", 0.7523, 0.7655, 0.7698], ["Dy", 0.2657, 0.3358, 0.2838], ["Dy", 0.8402, 0.5057, 0.2272], ["Dy", 0.2942, 0.251, 0.988], ["O", 0.4468, 0.4067, 0.6304], ["O", 0.9859, 0.6311, 0.1425]]}, "structure_after_r2scan": {"lattice_angstrom": [[11.185, 0.091, 0.103], [0.091, 11.723, -0.477], [0.103, -0.477, 11.362]], "sites_fractional": [["Dy", 0.7356, 0.1435, 0.2639], ["Be", 0.3964, 0.1258, 0.4366], ["Dy", 0.9845, 0.2452, 0.1326], ["O", 0.5112, 0.8088, 0.064], ["Dy", 0.1646, 0.9593, 0.896], ["O", 0.1385, 0.2654, 0.6368], ["Be", 0.3902, 0.4934, 0.8667], ["Dy", 0.4749, 0.9618, 0.9779], ["O", 0.7382, 0.5025, 0.0465], ["O", 0.9029, 0.382, 0.7213], ["O", 0.4054, 0.3587, 0.0993], ["Dy", 0.4655, 0.0546, 0.6851], ["O", 0.6423, 0.0119, 0.5943], ["O", 0.6804, 0.4442, 0.5551], ["O", 0.1604, 0.8019, 0.7775], ["O", 0.4019, 0.4488, 0.3492], ["Dy", 0.0546, 0.4326, 0.5975], ["O", 0.5071, 0.0516, 0.3975], ["Be", 0.3678, 0.4845, 0.1227], ["Dy", 0.8448, 0.8088, 0.3517], ["Be", 0.0182, 0.3688, 0.36], ["Dy", 0.1037, 0.484, 0.0297], ["O", 0.878, 0.0825, 0.1239], ["O", 0.364, 0.9007, 0.2434], ["Dy", 0.0069, 0.229, 0.791], ["O", 0.5622, 0.7601, 0.7197], ["O", 0.4057, 0.1172, 0.0854], ["Dy", 0.8052, 0.2991, 0.5653], ["Dy", 0.2537, 0.0449, 0.2051], ["O", 0.0493, 0.2359, 0.3438], ["O", 0.2709, 0.4272, 0.897], ["O", 0.2461, 0.7164, 0.57], ["O", 0.4957, 0.6283, 0.5232], ["O", 0.6502, 0.9612, 0.8734], ["O", 0.9072, 0.8657, 0.7274], ["Dy", 0.8425, 0.0064, 0.6323], ["O", 0.742, 0.5984, 0.7391], ["Dy", 0.8368, 0.5045, 0.8683], ["O", 0.9739, 0.9079, 0.2475], ["Dy", 0.6066, 0.3738, 0.1122], ["Dy", 0.7476, 0.0991, 0.9584], ["O", 0.3663, 0.1565, 0.5705], ["O", 0.368, 0.9576, 0.8178], ["O", 0.0178, 0.4149, 0.2297], ["O", 0.7007, 0.7418, 0.2273], ["Dy", 0.3016, 0.8367, 0.4156], ["Dy", 0.321, 0.3142, 0.6882], ["O", 0.1729, 0.9838, 0.3733], ["O", 0.9798, 0.9472, 0.4967], ["O", 0.4382, 0.2156, 0.8147], ["O", 0.646, 0.4794, 0.2951], ["Dy", 0.329, 0.747, 0.1148], ["Dy", 0.5859, 0.8191, 0.5404], ["O", 0.3828, 0.6119, 0.8096], ["O", 0.1831, 0.6747, 0.0024], ["O", 0.5035, 0.79, 0.3751], ["O", 0.6173, 0.0491, 0.1277], ["O", 0.9338, 0.1636, 0.5935], ["O", 0.7758, 0.7704, 0.5345], ["O", 0.2991, 0.6762, 0.3027], ["Dy", 0.3636, 0.7881, 0.7158], ["Dy", 0.0497, 0.7857, 0.6019], ["O", 0.017, 0.9236, 0.0188], ["O", 0.0091, 0.5757, 0.8874], ["Dy", 0.1024, 0.6049, 0.3033], ["Dy", 0.6468, 0.6731, 0.0607], ["Dy", 0.3158, 0.5409, 0.5103], ["O", 0.4667, 0.5792, 0.1168], ["O", 0.9138, 0.4032, 0.4572], ["O", 0.8642, 0.1111, 0.8111], ["O", 0.5649, 0.2428, 0.2396], ["O", 0.7955, 0.3029, 0.1831], ["O", 0.404, 0.9007, 0.5802], ["Be", 0.0562, 0.9073, 0.372], ["Dy", 0.5561, 0.5495, 0.6873], ["Dy", 0.5633, 0.907, 0.2539], ["Dy", 0.099, 0.1341, 0.4849], ["O", 0.5128, 0.4283, 0.8409], ["O", 0.1819, 0.2136, 0.1257], ["O", 0.9872, 0.3375, 0.9684], ["Dy", 0.1799, 0.6185, 0.8059], ["O", 0.6844, 0.1954, 0.4538], ["O", 0.1643, 0.143, 0.8656], ["O", 0.6325, 0.2545, 0.947], ["O", 0.8936, 0.6217, 0.3656], ["O", 0.1476, 0.452, 0.4169], ["Dy", 0.5575, 0.3583, 0.42], ["Be", 0.5368, 0.2996, 0.8641], ["Be", 0.5171, 0.1449, 0.1575], ["Dy", 0.8195, 0.5839, 0.5387], ["O", 0.0851, 0.7766, 0.3967], ["O", 0.2224, 0.4841, 0.6654], ["O", 0.7203, 0.9714, 0.3668], ["O", 0.3136, 0.1789, 0.3472], ["O", 0.2775, 0.9179, 0.0367], ["O", 0.8002, 0.7176, 0.9526], ["Dy", 0.5013, 0.6111, 0.3178], ["Be", 0.6342, 0.0583, 0.4598], ["O", 0.9941, 0.6132, 0.6219], ["O", 0.2357, 0.4978, 0.1653], ["Be", 0.9554, 0.9717, 0.1348], ["Dy", 0.9888, 0.7389, 0.015], ["Dy", 0.7445, 0.7924, 0.7925], ["Dy", 0.2558, 0.3374, 0.2721], ["Dy", 0.8353, 0.4985, 0.2232], ["Dy", 0.3047, 0.2388, 0.9752], ["O", 0.4397, 0.4074, 0.5816], ["O", 0.9864, 0.6143, 0.1425]]}, "run_times": ["r²SCAN and HSE06 on the channel's crystal in our DFT code (8 atoms): 8 s on 16 vCPUs (Intel Xeon).", "melt, quench and vibrations of the glass with PET-MAD, 6 runs (108 atoms): 1,762 to 3,429 s each on 4 vCPUs (AMD EPYC).", "r²SCAN relaxation of the glass in our DFT code, 6 runs (108 atoms): 103 to 550 s each on 16 vCPUs (AMD EPYC, Intel Xeon).", "levels of the glass in our DFT code, once with HSE06 and twice with dielectric-dependent PBE0, 6 runs (108 atoms): 233 to 528 s each on 16 vCPUs (AMD EPYC, Intel Xeon).", "melt and quench of the insulator on the channel with PET-MAD, 10 runs (276 atoms): 1,282 to 4,456 s each on 16 vCPUs (AMD EPYC).", "r²SCAN relaxation of the stack in our DFT code, 10 runs (372 atoms): 182 to 696 s each on 16 vCPUs (AMD EPYC, Intel Xeon)."]}